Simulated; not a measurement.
{"formula": "CsTbCdSe3", "space_group": "Cmcm", "property": "relaxed structure and ground state", "method": {"name": "PBEsol", "program": "VASP 6.6.1", "in_general": "The crystal is relaxed with density functional theory in VASP, a plane-wave PAW code, using PBEsol, a GGA functional, with spin. DFT starts from a learned potential's guess (PET-MAD or PET-OMat) where that lies near the starting structure, and from the starting structure too where the guess goes far. A few collinear magnetic orders are tried wherever a moment survives, and the relaxation keeps the starting symmetry unless such an order lowers it. All this is at 0 K, for perfectly ordered crystals, without zero-point energy, spin–orbit coupling, a Hubbard U or long-range dispersion forces. VASP gives the energies, forces and stresses, and our own optimiser moves the atoms and the cell, with the stress corrected for the finite cutoff.", "caveats": ["Holding 4f in the core can leave false steps in formation energy against La and Lu, which keep it in the valence. We haven't measured them in PBEsol. A frozen 4f shell overstates the lanthanides' contraction. In our r²SCAN tests against measured cells, insulators' volumes were typically 2% too large with Pr or Nd and 1 to 2% too small with Dy to Tm, against 0.5% too large with Y, La or Lu.", "Our PAW files hold the 4f electrons of Tb in the core, as those of a trivalent ion, so its 4f moments and levels are left out unless a method treats that shell by name."]}, "notes": ["Tb is calculated as trivalent, with its 4f electrons held in the core, so their moment and levels are left out.", "Holding 4f in the core can leave false steps in formation energy against La and Lu, which keep it in the valence. We haven't measured them in PBEsol. A frozen 4f shell overstates the lanthanides' contraction. In our r²SCAN tests against measured cells, insulators' volumes were typically 2% too large with Pr or Nd and 1 to 2% too small with Dy to Tm, against 0.5% too large with Y, La or Lu."], "values": {"volume_Å3_per_atom": 30.7, "density_g_per_cm3": 5.78, "formation_energy_eV_per_atom": -1.366, "band_gap_eV": 2.05, "least_direct_gap_eV": 2.05, "magnetic_order_without_4f_moments": "none"}, "structure": {"cell": {"a": 4.23, "b": 15.85, "c": 10.987}, "sites": [["Cs", "4c", 0, 0.2549, 0.25], ["Tb", "4a", 0, 0, 0], ["Cd", "4c", 0, 0.5392, 0.25], ["Se", "4c", 0, 0.9375, 0.25], ["Se", "8f", 0, 0.3798, 0.5458]], "relaxed_in": "PBEsol", "starting_structure": "a measured one from the Crystallography Open Database", "before_relaxation": {"space_group": "Cmcm", "cell": {"a": 4.261, "b": 15.832, "c": 11.11}, "sites": [["Cs", "4c", 0, 0.2574, 0.25], ["Tb", "4a", 0, 0, 0], ["Cd", "4c", 0, 0.5416, 0.25], ["Se", "4c", 0, 0.9402, 0.25], ["Se", "8f", 0, 0.3793, 0.546]]}}, "measured": ["Measured at 153 K: a = 4.261 Å, b = 15.832 Å and c = 11.110 Å (Mitchell et al., Inorganic Chemistry, 2003; COD 4313793). The relaxed volume is 1.7% smaller. In the measured cell, the relaxed fractional coordinates put every atom within 0.05 Å of its measured place."], "notes_on_the_results": {"notes": ["Relaxed CsTbCdSe₃: space group Cmcm, 12 atoms in the primitive cell, 30.70 Å³ per atom, 5.78 g/cm³", "Neighbours: Cs has 8 Se (2 at 3.58, 4 at 3.75 and 2 at 3.81 Å). Tb has 6 Se (4 at 2.89 and 2 at 2.92 Å) [TbSe₆ octahedron, angles 86 to 94°]. Cd has 4 Se (2 at 2.58 and 2 at 2.66 Å) [CdSe₄ tetrahedron, angles 105 to 120°]. Se1 has 2 Cd at 2.66 Å, 2 Tb at 2.92 Å and 2 Cs at 3.58 Å. Se2 has 1 Cd at 2.58 Å, 2 Tb at 2.89 Å and 3 Cs (2 at 3.75 and 1 at 3.81 Å). The shortest Tb–Cd distance is 3.52 Å.", "Formation energy: −1.366 eV per atom, from bcc Cs (space group Im-3m), hcp Tb (space group P6_3/mmc), hcp Cd (space group P6_3/mmc) and trigonal Se (space group P3_121).", "Magnetism: no moments survive from a start with parallel spins. Tb's 4f moment is left out, since its 4f electrons are held in the core.", "Band gap (PBEsol): 2.05 eV, direct, at Γ."]}, "run_times": {"this_calculation": ["VASP, PBEsol single point, 2 runs (12 atoms): 63 s (81 k-points) and 64 s (20 k-points, spin-polarised, light settings) on 16 vCPUs (AMD EPYC).", "The learned potential PET-OMat, finite-difference Hessian to precondition DFT's relaxation (12 atoms): 11 s on 4 vCPUs (AMD EPYC).", "VASP, PBEsol relaxation (12 atoms, 20 k-points, 4 steps): 2.1 min on 16 vCPUs (AMD EPYC).", "VASP, PBEsol single point with band energies (12 atoms, 48 k-points, bands at 53 k-points): 1.9 min on 16 vCPUs (AMD EPYC).", "Together these used 99 vCPU-minutes."]}}